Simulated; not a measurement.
{"formula": "MnNiCuAl", "space_group": "F-43m", "property": "relaxed structure and formation energy", "method": {"name": "r²SCAN", "program": "dft", "known_error": "On magnetic metals in our tests, it missed measured formation enthalpies by 0.08 eV per atom and volumes by 2% on average. Its competing phases and elements may have used any of our builds. Put on one zero, their energies agreed within 0.13 meV per atom in nine of ten, but about one magnetic run in fifty ended in another state."}, "notes": ["A learned potential took the relaxation's first steps, and DFT finished it. No distortion of lower symmetry was looked for, except any that an order of spins or orbitals brings, so the crystal may be unstable against one.", "The hull is built from a list of measured and predicted phases of these elements, in the same method. Most of those were relaxed by a learned potential and then loosely by DFT, which in a few left the potential's cell as it was.", "In our tests the cohesive energies of 22 transition metals missed by 0.4 eV per atom on average, and a compound carries its elements' errors in proportion.", "The states at the Fermi level are averaged over about 0.1 eV.", "Our list of phases has no other structure of this formula, so none was compared.", "r²SCAN can give a metal moments that are too large, or that the real one lacks, and can choose the wrong order."], "values": {"formation_energy_eV_per_atom": -0.35, "energy_above_hull_meV_per_atom": 32, "cohesive_energy_eV_per_atom": 4.19, "band_gap_eV": 0.0, "states_at_fermi_level_per_eV_per_atom": 0.43, "unenhanced_sommerfeld_coefficient_mJ_per_K2_per_mol_of_atoms": 1.01, "density_g_per_cm3": 6.84, "volume_Å3_per_atom": 12.39, "magnetic_order": "ferromagnetic", "kind_of_order_is_decided_in_this_method": true, "net_moment_μB_per_formula_unit": 4.08, "dimensions_of_bonding": 3, "is_polar": false, "nearest_neighbours_Å": {"Mn–Cu": 2.53, "Mn–Ni": 2.53, "Ni–Al": 2.53}, "neighbours": {"Mn": "4 Ni at 2.53 Å, 4 Cu at 2.53 Å and 6 Al at 2.92 Å", "Ni": "4 Mn at 2.53 Å, 4 Al at 2.53 Å and 6 Cu at 2.92 Å", "Cu": "4 Mn at 2.53 Å, 4 Al at 2.53 Å and 6 Ni at 2.92 Å", "Al": "4 Ni at 2.53 Å, 4 Cu at 2.53 Å and 6 Mn at 2.92 Å"}, "lowest_mixture_of_other_formulas": [{"formula": "NiAl", "space_group": "Pm-3m", "share_of_atoms": 0.5, "formation_energy_eV_per_atom": -0.676, "structure_is_from": "the Materials Project"}, {"formula": "Mn2Cu", "space_group": "I4/mmm", "share_of_atoms": 0.321, "formation_energy_eV_per_atom": -0.118, "structure_is_from": "our own calculations"}, {"formula": "MnCu4", "space_group": "I4/m", "share_of_atoms": 0.179, "formation_energy_eV_per_atom": -0.036, "structure_is_by_analogy": true}], "energy_above_that_mixture_meV_per_atom": 32}, "structure": {"cell": {"a": 5.831}, "sites": [["Mn", "4a", 0, 0, 0], ["Ni", "4c", 0.25, 0.25, 0.25], ["Cu", "4d", 0.75, 0.75, 0.75], ["Al", "4b", 0.5, 0.5, 0.5]], "relaxed_in": "r²SCAN", "before_relaxation": {"source": "a calculated one from the Open Quantum Materials Database", "space_group": "F-43m", "cell": {"a": 5.83}, "sites": [["Mn", "4a", 0, 0, 0], ["Ni", "4c", 0.25, 0.25, 0.25], ["Cu", "4d", 0.75, 0.75, 0.75], ["Al", "4b", 0.5, 0.5, 0.5]]}}, "notes_on_the_results": {"notes": ["The formation energy is relative to antiferromagnetic δ-Mn (lower in r²SCAN than its usual form), ferromagnetic fcc Ni, fcc Cu and fcc Al."]}, "run_times": {"relaxation_and_ground_state": ["The learned potential PET-OMat, first guess at the structure, which DFT may not use (4 atoms): 8 s on 4 vCPUs (AMD EPYC).", "r²SCAN single point, 6 runs (spin-polarised): from 5 s (4 atoms, 6×6×6 k-mesh) to 27 s (8 atoms, 864 k-points) on 4 vCPUs (AMD EPYC), summing to 84 s.", "r²SCAN single point, 2 runs (16 atoms, 256 k-points, spin-polarised, light settings): 13 s each on 16 vCPUs (AMD EPYC).", "r²SCAN relaxation (4 atoms, 9×9×9 k-mesh, spin-polarised, 5 steps): 12 s on 4 vCPUs (AMD EPYC).", "r²SCAN relaxation, 2 runs (spin-polarised, 5 steps): 11 s (4 atoms, 16×16×16 k-mesh) and 14 s (8 atoms, 500 k-points) on 16 vCPUs (AMD EPYC).", "r²SCAN single point with band energies (4 atoms, 16×16×16 k-mesh, bands at 145 k-points, spin-polarised): 21 s on 4 vCPUs (AMD EPYC).", "Together these used 22 vCPU-minutes."]}}